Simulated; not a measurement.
{"formula": "YMg5Pd6", "space_group": "P2/m", "property": "Bader charges", "method": {"name": "r²SCAN, with Bader's analysis of the density", "program": "our DFT code", "known_error": "In our tests on over 100 crystals, our DFT code's and VASP's mean charges of an element differed by 0.01 e in the median, and by about 0.3 e at most, in perchlorates, where our DFT code's match a calculation with all the electrons."}, "notes": ["A Bader charge is not an oxidation state: in a salt it's usually smaller, and in an alloy it also counts how the atoms share the space.", "Our own script averages the atoms' charges, and gives any maximum of the density on a bond between two like atoms of a non-metal or metalloid to those atoms.", "Electrons between the atoms, as in an electride, count as an atom's unless the density has a maximum there."], "structure": {"cell": {"a": 4.547, "b": 6.491, "c": 7.185, "beta": 108.17}, "sites": [["Y", "1a", 0, 0, 0], ["Mg", "1b", 0, 0.5, 0], ["Mg", "2m", 0.3279, 0, 0.6549], ["Mg", "2n", 0.3348, 0.5, 0.6692], ["Pd", "2j", 0.5, 0.2633, 0], ["Pd", "4o", 0.1693, 0.2597, 0.3391]], "relaxed_in": "r²SCAN", "starting_structure": "a calculated one from the Alexandria database"}, "values": {"mean_charges_e": {"Y": 1.66, "Mg": 1.58, "Pd": -1.59}, "mean_basin_volumes_Å3": {"Y": 13.9, "Mg": 5.7, "Pd": 26.5}}, "ground_state": {"method": "r²SCAN", "program": "our DFT code", "energy_above_hull_meV_per_atom": 24, "magnetic_order": "none"}, "notes_on_the_results": {"notes": ["The remaining notes are on the crystal's structure and ground state.", "The crystal's structure is within 0.1 Å of space group Cmmm."]}, "run_times": {"this_property": ["Our DFT code, r²SCAN single point with Bader charges (12 atoms, 440 k-points): 16 s on 16 vCPUs (AMD EPYC)."]}}